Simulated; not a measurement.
{"formula": "Ag2Se", "space_group": "Pnma", "property": "phonon spectrum", "method": {"name": "harmonic phonons by finite displacements in r²SCAN", "program": "The DFT code for the forces and phonopy 4.13 for the interpolation, with our own scripts for the force constants and sums", "known_error": "In our tests on crystals that r²SCAN makes metals without moments, the entropy at 298 K was typically 2% from the measured one and at worst 13% too low (13 crystals), the highest optical frequency at Γ, without any longitudinal shift, typically 4% and at worst 14% (14), and the zone's boundary wasn't tested."}, "notes": ["The force constants are from frozen waves at 8 distinct wavevectors, on a superlattice that is at least 9 Å across. The softest waves were calculated again with more k-points.", "On a superlattice under 10 Å across the displacements may be off by 5% or more, since it has few of the long waves on which they rest.", "The sums over the modes are given whether or not the crystal survives to each temperature, and leave out anharmonicity and thermal expansion.", "The k-points can move a metal's low modes far: in our tests a denser mesh raised one by half in one metal, and made a large imaginary one real in another.", "An instability that the Fermi surface causes between the calculated wavevectors could be missed, as could a weak one to a uniform strain.", "The Debye temperature is that of a Debye spectrum with the same mean frequency, and can lie far from the usual one, which rests on the sound waves.", "The dispersion's lines are in the reciprocal axes of the conventional cell, and run from Γ up to the wave that doubles the primitive cell. A point with * is interpolated, which is least sure for the lowest branches, and can make a real mode imaginary. On a superlattice under 10 Å across, a low mode with * can be off by half or more, as one was in our test of HfVGe. Without the LO–TO splitting, its longitudinal modes may be too low at ζ = 0, and any interpolated point is less sure.", "Wavevectors q are in the reciprocal axes of the conventional cell.", "The remaining notes are on the crystal's structure and ground state.", "r²SCAN puts Cu's and Ag's filled d levels too high, so such a compound's gap is typically 0.6 to 1.1 eV too narrow, and can close."], "caution": "Some of these results are doubtful; see the notes after them.", "values": {"has_imaginary_modes": false, "highest_frequency_cm-1": 171, "optical_frequencies_at_gamma_cm-1": [28, 33, 38, 41, 44, 54, 55, 56, 61, 61, 64, 69, 71, 74, 79, 83, 88, 95, 98, 99, 100, 102, 106, 110, 114, 120, 134, 142, 143, 155, 159, 164, 171], "frequencies_at_zone_boundary_cm-1": {"q = (1/2, 0, 0)": [22, 22, 33, 33, 45, 45, 50, 50, 51, 51, 58, 58, 65, 65, 69, 69, 76, 76, 93, 93, 99, 99, 101, 101, 106, 106, 114, 114, 132, 132, 137, 137, 163, 163, 168, 168], "q = (0, 1/2, 1/2)": [23, 23, 37, 37, 45, 45, 51, 51, 58, 58, 65, 65, 68, 68, 72, 72, 80, 80, 81, 81, 101, 101, 106, 106, 107, 107, 126, 126, 140, 140, 143, 143, 160, 160, 167, 167], "q = (0, 0, 1/2)": [23, 23, 32, 32, 32, 32, 36, 36, 62, 62, 64, 64, 74, 74, 75, 75, 79, 79, 83, 83, 97, 97, 104, 104, 110, 110, 121, 121, 125, 125, 134, 134, 159, 159, 169, 169], "q = (1/2, 0, 1/2)": [23, 23, 34, 34, 35, 35, 42, 42, 55, 55, 56, 56, 79, 79, 82, 82, 84, 84, 84, 84, 100, 100, 103, 103, 118, 118, 127, 127, 136, 136, 139, 139, 153, 153, 162, 162], "q = (1/2, 1/2, 1/2)": [30, 30, 30, 30, 51, 51, 51, 51, 58, 58, 58, 58, 70, 70, 70, 70, 79, 79, 79, 79, 103, 103, 103, 103, 113, 113, 113, 113, 146, 146, 146, 146, 161, 161, 161, 161], "q = (0, 1/2, 0)": [31, 31, 34, 34, 39, 39, 53, 53, 67, 67, 67, 67, 72, 72, 75, 75, 79, 79, 88, 88, 100, 100, 110, 110, 126, 126, 128, 128, 134, 134, 147, 147, 156, 156, 167, 167], "q = (1/2, 1/2, 0)": [36, 36, 36, 36, 51, 51, 51, 51, 61, 61, 61, 61, 72, 72, 72, 72, 83, 83, 83, 83, 107, 107, 107, 107, 118, 118, 118, 118, 137, 137, 137, 137, 165, 165, 165, 165]}, "dispersion_cm-1": {"(ζ, 0, 0)": {"ζ = 0": [0, 0, 0, 28, 33, 38, 41, 44, 54, 55, 56, 61, 61, 64, 69, 71, 75, 79, 83, 88, 95, 98, 99, 100, 102, 106, 110, 114, 120, 134, 142, 143, 155, 159, 164, 171], "ζ = 1/4*": [13, 15, 26, 32, 39, 40, 46, 47, 52, 53, 58, 60, 63, 66, 67, 71, 76, 78, 84, 94, 97, 97, 100, 103, 104, 105, 113, 115, 123, 134, 138, 140, 158, 163, 166, 169], "ζ = 1/2": [22, 22, 33, 33, 45, 45, 50, 50, 51, 51, 58, 58, 65, 65, 69, 69, 76, 76, 93, 93, 99, 99, 101, 101, 106, 106, 114, 114, 132, 132, 137, 137, 163, 163, 168, 168]}, "(0, ζ, 0)": {"ζ = 0": [0, 0, 0, 28, 33, 38, 41, 44, 54, 55, 56, 61, 61, 64, 69, 71, 75, 79, 83, 88, 95, 98, 99, 100, 102, 106, 110, 114, 120, 134, 142, 143, 155, 159, 164, 171], "ζ = 1/4*": [21, 23, 33, 33, 35, 45, 49, 51, 53, 60, 62, 65, 71, 73, 74, 75, 77, 83, 86, 86, 87, 102, 103, 108, 112, 114, 117, 122, 125, 136, 138, 147, 158, 159, 162, 171], "ζ = 1/2": [31, 31, 34, 34, 39, 39, 53, 53, 67, 67, 67, 67, 72, 72, 75, 75, 79, 79, 88, 88, 100, 100, 110, 110, 126, 126, 128, 128, 134, 134, 147, 147, 156, 156, 167, 167]}, "(0, 0, ζ)": {"ζ = 0": [0, 0, 0, 28, 33, 38, 41, 44, 54, 55, 56, 61, 61, 64, 69, 71, 75, 79, 83, 88, 95, 98, 99, 100, 102, 106, 110, 114, 120, 134, 142, 143, 155, 159, 164, 171], "ζ = 1/4*": [15, 18, 28, 29, 31, 37, 41, 43, 46, 58, 62, 63, 68, 69, 74, 75, 76, 84, 90, 90, 91, 94, 99, 103, 105, 105, 111, 113, 125, 132, 140, 145, 148, 162, 168, 170], "ζ = 1/2": [23, 23, 32, 32, 32, 32, 36, 36, 62, 62, 64, 64, 74, 74, 75, 75, 79, 79, 83, 83, 97, 97, 104, 104, 110, 110, 121, 121, 125, 125, 134, 134, 159, 159, 169, 169]}}, "density_of_states": {"bin_width_cm-1": 10, "percent_of_modes": [0, 1, 5, 8, 7, 8, 8, 11, 8, 5, 9, 6, 5, 6, 4, 3, 8, 0]}, "mean_frequency_cm-1": 90, "mean_frequency_by_element_cm-1": {"Ag": 78, "Se": 113}, "debye_temperature_of_the_mean_frequency_K": 172, "widest_gap_cm-1": 0, "zero_point_energy_meV_per_atom": 16.7, "vibrational_free_energy_meV_per_atom": {"50 K": 15, "100 K": 5, "200 K": -28, "298 K": -74, "600 K": -258, "1000 K": -562}, "vibrational_entropy_J_per_K_mol_atoms": {"50 K": 10.9, "100 K": 23.7, "200 K": 39.6, "298 K": 49.2, "600 K": 66.5, "1000 K": 79.2}, "isochoric_heat_capacity_J_per_K_mol_atoms": {"50 K": 15.0, "100 K": 21.4, "200 K": 23.9, "298 K": 24.5, "600 K": 24.8, "1000 K": 24.9}, "isochoric_specific_heat_at_298_K_J_per_g_K": 0.249, "mean_on_site_force_constant_N_per_m": {"Ag": 47, "Se": 67}, "rms_displacement_along_one_axis_at_298_K_Å": {"Ag": 0.159, "Se": 0.128}, "rms_displacement_along_one_axis_at_0_K_Å": {"Ag": 0.051, "Se": 0.048}, "rms_displacement_by_axis_at_298_K_Å": {"Ag": {"a": 0.171, "b": 0.151, "c": 0.155}, "Se": {"a": 0.129, "b": 0.125, "c": 0.131}}}, "measured": ["Measured on Ag2Se (P212121): Debye temperature 141 K (298 K).", "Measured on Ag2Se (α): heat capacity 81.15 J/(mol K) (298 K, weighted mean of measurements).", "Measured on Ag2Se (P212121): heat capacity 81.8 J/(mol K) (298 K).", "Measured on Ag2Se (P212121): standard entropy 150 J/(mol K) (298 K).", "Measured on Ag2Se (P212121): standard entropy 150 J/(mol K) (298.15 K, EMF of solid-state galvanic cells).", "Measured on Ag2Se (orthorhombic, P212121): standard entropy 151 J/(mol K), or 50.3 J/(K·mol of atoms) (298 K)."], "structure": {"cell": {"a": 7.163, "b": 4.887, "c": 6.993}, "sites": [["Ag", "4c", 0.0763, 0.25, 0.2012], ["Ag", "4c", 0.3899, 0.25, 0.9292], ["Se", "4c", 0.2823, 0.25, 0.5307]], "relaxed_in": "r²SCAN", "starting_structure": "a calculated one from the Open Quantum Materials Database"}, "ground_state": {"method": "r²SCAN", "program": "dft", "energy_above_hull_meV_per_atom": 9, "magnetic_order": "none"}, "notes_on_the_results": {"notes": ["With so small a gap the electrons are smeared by 0.15 eV, as a metal's are, which can put some of them across it.", "The band gap in r²SCAN is too small for Born charges, so the LO–TO splitting is left out near Γ, and the top of each band of modes may be too low. So may the highest frequency, and any gap between the bands may be too wide or not be real.", "The zone's boundary is listed only where a wave doubles the cell. The softest mode there has 79% of its kinetic energy on Ag and 21% on Se, and moves the atoms mostly along b. Ag moves furthest.", "The spectrum has no gap wider than 6 cm⁻¹.", "It's calculated as a metal, without LO–TO splitting, so if the real crystal has a gap, the top of each band of modes may be too low.", "The remaining notes are on the crystal's structure and ground state.", "The crystal lies 9 meV per atom above another structure of this formula, a measured one (COD 2230972) in space group P2_12_12_1."]}, "run_times": {"this_property": ["r²SCAN single point, 75 runs: from 19 s (12 atoms, 384 k-points) to 3.8 min (24 atoms, 288 k-points) on 16 vCPUs (AMD EPYC), summing to 2.6 h.", "phonopy, phonon spectrum and thermal properties from given force constants (12 atoms): 2 s on 4 vCPUs (AMD EPYC).", "phonopy, phonon density of states from given force constants (12 atoms): 2 s on 4 vCPUs (AMD EPYC).", "phonopy, phonon dispersion from given force constants (12 atoms): 2 s on 4 vCPUs (AMD EPYC).", "Together these used 42 vCPU-hours."]}}